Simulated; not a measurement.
{"formula": "Cu2HgSiTe2S2", "space_group": "C2", "property": "point defect", "of": {"defect": "Hg vacancy"}, "method": {"name": "r²SCAN supercell at one k-point, searched from several starting structures in PBEsol, corrected for its size, and set against HSE06's band edges", "program": "VASP 6.6.1, with our DFT code for the band edges and the permittivity, and pydefect 0.10.1 for the correction"}, "notes": ["Charges from +2 to −2 were calculated, in a supercell of 48 atoms whose images lie 10.8 Å apart. There, at one mean-value k-point, away from Γ, VASP relaxed 23 defect structures with PBEsol, and then, with r²SCAN, the best at each charge that the defect held. A relaxation stops, often at its first step in the second functional, once it is predicted to gain under 4 meV more in the first or 8 meV in the second, and that gain is counted. One that runs out of steps may have up to 50 meV left. The size correction (after Kumagai and Oba) uses a static permittivity of 12.1 to 15.4 by axis, from our DFT code's perturbation theory with r²SCAN. That functional gives this crystal a direct gap of only 0.39 eV, so the permittivity is a rough one, from a coarse k-mesh that avoids the points of high symmetry.", "At a charge of 0 or above, the vacancy's holes can bond the anions around it in many ways. So further starting structures brought those anions together, or moved one towards the empty site. The most promising new structures, if any, were also relaxed in r²SCAN, and count where it finds them clearly lower. A still lower one isn't ruled out.", "The remaining notes are on the crystal's structure and ground state.", "r²SCAN puts Cu's and Ag's filled d levels too high, so such a compound's gap is typically 0.6 to 1.1 eV too narrow, and can close."], "caution": "Some of these results are doubtful; see the notes after them.", "structure": {"cell": {"a": 12.314, "b": 5.816, "c": 5.8, "beta": 116.01}, "sites": [["Cu", "4c", 0.2499, 0, 0.3033], ["Hg", "2a", 0, 0.5007, 0], ["Si", "2b", 0, 0.0482, 0.5], ["Te", "4c", 0.1412, 0.7927, 0.861], ["S", "4c", 0.1261, 0.2376, 0.4032]], "relaxed_in": "r²SCAN", "starting_structure": "a calculated one from the Open Quantum Materials Database"}, "values": {"host_band_gap_eV": 1.01, "stable_charges": [0, -1, -2], "further_charges_may_be_stable": true, "transition_levels": [{"charges": "0/-1", "above_valence_band_eV": null, "below_conduction_band_eV": null}, {"charges": "-1/-2", "above_valence_band_eV": 0.2, "below_conduction_band_eV": 0.82}], "formation_energy_with_fermi_level_at_valence_band_top_eV": {"0": null, "-1": 1.4, "-2": 1.6}, "formation_energy_with_fermi_level_in_mid_gap_eV": 0.58, "growth_for_these_energies": {"favours_the_defect": "most", "chemical_potentials_from_elements_at_0_K_eV": {"Hg": -0.22}, "in_equilibrium_with": ["the phases into which the crystal would decompose, in its place", "solid Cu₄Si from our own calculations", "solid HgTe from the Materials Project", "solid SiS₂ from the Materials Project", "solid Cu₅Si₂S₇ (structure by analogy)", "solid Cu₃SiTe₄ from Alexandria"]}, "unpaired_electrons": {"-1": 1, "-2": 0}}, "ground_state": {"method": "r²SCAN", "program": "our DFT code", "energy_above_hull_meV_per_atom": 76, "magnetic_order": "none"}, "notes_on_the_results": {"notes": ["Aligned by the mean electrostatic potential, HSE06's valence-band top lies 0.51 eV below r²SCAN's, and its conduction-band bottom 0.12 eV above r²SCAN's, whose gap is 0.39 eV with the supercell's settings. These values leave out spin–orbit coupling, which narrows the ground state's gap by 0.04 eV. Unless it is said below, a deep level stays put while those edges move, so its depth changes by that edge's shift.", "The level (0/−1) isn't given: a further hole may well be held like the one before it, but this method can't show how deeply. It isn't known whether the defect can turn positive. At a charge of −1 the hole has a wide orbital made of the band's own states, so that hole's energy is counted from the valence-band top, and moves with it from r²SCAN to HSE06.", "At a charge of −2, its 2 nearest S (at first 2.65 Å away) move about 0.05 Å inwards, and its 2 nearest Te (at first 2.79 Å away) move about 0.3 Å inwards. At a charge of −1, with one unpaired electron and 44% of the atoms' spin on two Te and two Cu, its 2 nearest S (at first 2.65 Å away) move about 0.05 Å inwards, and its 2 nearest Te (at first 2.79 Å away) move about 0.35 Å inwards.", "These energies put the crystal 76 meV per atom above its competing phases of other formulas, so it is taken as level with them, which narrows the chemical potentials' range or fixes them.", "The following capture's numbers are only for information, and aren't settled, since a carrier has a wide orbital, which so small a cell confines. At a charge of −1 the defect can capture an electron from the conduction-band bottom, which frees 0.82 eV. The atoms then move, by 1.7 amu^½ Å in mass-weighted distance, and give 0.10 eV to phonons, so the emission peaks at 0.72 eV. Of that relaxation, 0.05 eV is the correction for the cell's size, mostly for the ions' polarisation beyond it. The motion and its forces are only those within the cell. They relax too little within the cell for the phonons' energy to be told from noise, but by a classical estimate the band is 0.17 eV wide at half its height at 300 K. As it came, that energy is 32 meV, for a Huang–Rhys factor of 3.2, which is only for information. The two states' parabolas cross 1.3 eV up, which is the classical barrier to capture without light. Any error in HSE06's gap passes into these energies.", "These further numbers aren't settled. By r²SCAN's own states, at +2, 0, −1 and −2, (0/−1) lies 0.10 eV inside the valence band. A carrier in a wide orbital is counted from its band edge there, and moves with it from r²SCAN to HSE06. The energy of so spread a hole depends on the cell. At its one k-point, the perfect crystal's highest filled level lies 0.27 eV below the valence-band top.", "These numbers aren't settled, and are only for information. With the Fermi level at the valence-band top, the formation energy came out at 1.38 eV or less at a charge of 0. A bound isn't a run's energy, but that of the next charge with a weakly bound carrier added.", "With the Fermi level at the valence-band top, the formation energy is 2.75 eV at a charge of +2. By these runs that charge is never stable, and in a larger cell the defect may not keep it.", "With the Fermi level less than 0.21 eV below the conduction-band bottom its energy is below zero, so it would form until it had pushed the Fermi level back. No growth is in equilibrium with so unstable a crystal. Its own atoms' chemical potentials are on average 0.08 eV higher than those that are used, and one element's may be many times that, which would shift the formation energies, but not the levels."], "on_the_method": {"known_error": "This sort of defect wasn't checked systematically, but donors' levels deeper than 0.1 eV were 0.4 eV from measured ones on average, and anion vacancies' 0.6 eV; formation energies were 0.5 eV off for Schottky and Frenkel pairs, nearly all in halides, and a like calculation of neutral oxygen vacancies was 0.8 eV off."}}, "run_times": {"this_property": ["Our DFT code, r²SCAN single point (8 atoms, 48 k-points): 9 s on 4 vCPUs (AMD EPYC).", "Our DFT code, HSE06 single point with band energies (8 atoms, 75 k-points, bands at 2 k-points): 3.2 min on 16 vCPUs (Intel Xeon).", "Our DFT code, r²SCAN single point with band energies (8 atoms, 5×5×5 k-mesh, bands at 4 k-points): 17 s on 4 vCPUs (AMD EPYC).", "Our DFT code, r²SCAN DFPT permittivity and Born charges with their ground state (8 atoms, 50 k-points): 2.5 min on 16 vCPUs (AMD EPYC).", "Our DFT code, r²SCAN DFPT Γ-point phonons with their ground state (8 atoms, 50 k-points): 13 min on 16 vCPUs (Intel Xeon).", "pydefect, finite-size charge corrections, 20 runs: 2 to 3 s each on 4 vCPUs (AMD EPYC), summing to 49 s.", "Its runs, timed or not, include those on the perfect crystal, and any on an element, but not those behind its hull of competing phases."]}}